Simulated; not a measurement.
{"formula": "Y5AsSe4", "space_group": "Immm", "property": "orbital make-up of the electronic states", "method": {"name": "r²SCAN, with Löwdin's projections of the states", "program": "our DFT code", "known_error": "In our tests on 61 crystals, our DFT code and VASP agreed within 0.05 eV on a centre and 1 point on a share nine times in ten, but another choice of orbitals often changes a share by 10 to 60% of itself, and typically moves a centre by 0.1 eV, or by 0.3 for an early metal's d and 0.7 for a metal's p."}, "notes": ["Our DFT code projects the states on free atoms' orbitals, made orthogonal by Löwdin's method, and our own script averages over energy, so counts and shares are approximate.", "A shell's centre is the mean energy of the middle 80% of its filled states, over all its element's atoms, and its marks are the means around their 10% and 90% points. Its count includes its share of the bonds, so a formally empty shell has one too.", "Energies are from the Fermi level, and states are counted down to −17 eV. A shell may have gaps between its marks, so its centre is a mean and needn't be a level. Weight in a distant band can pull a mark far out, and the centre too.", "Densities of states are of both spins, and are converged to about 5%, except beside narrow peaks and in dips. Those at the Fermi level are averaged over about 0.1 eV, so beside a steep edge they take in its tail.", "The rest of the states lies in shells that aren't named, such as most elements' outer s, or in no orbital, as between the atoms. Most metals' empty p shells aren't projected on, so their neighbours' counts and shares take in part of that weight.", "The d shell of Y is wide enough to take in part of the neighbours' states, so its weight in the filled states and at the Fermi level can be too high.", "These states are calculated without spin–orbit coupling, which would split Se 4p."], "values": {"filled_shells": {"Y 4d": {"electrons_per_atom": 2.1, "centre_eV": null, "lower_mark_eV": null, "upper_mark_eV": -0.3}, "As 4s": {"electrons_per_atom": 1.5, "centre_eV": -11.65, "lower_mark_eV": -11.8, "upper_mark_eV": -11.1}, "As 4p": {"electrons_per_atom": 4.0, "centre_eV": -3.49, "lower_mark_eV": -4.9, "upper_mark_eV": -2.8}, "Se 4p": {"electrons_per_atom": 4.6, "centre_eV": -5.26, "lower_mark_eV": -6.3, "upper_mark_eV": -4.2}}, "states_at_the_fermi_level_per_eV_per_atom": 0.45, "mean_states_per_eV_per_atom_in_ranges_from_the_fermi_level": {"−1.5 to 0 eV": 0.25, "−0.3 to 0 eV": 0.4, "0 to 0.3 eV": 0.48, "0 to 1.5 eV": 0.65}, "shares_at_the_fermi_level_percent": {"Y 4d": 84, "Se 4p": 7, "As 4p": 2, "the rest": 7}, "states_at_the_fermi_level_per_eV_per_atom_of_its_element": {"Y 4d": 0.77, "As 4s": 0.006, "As 4p": 0.095, "Se 4p": 0.075}}, "structure": {"cell": {"a": 4.084, "b": 5.768, "c": 20.413}, "sites": [["Y", "2a", 0, 0, 0], ["Y", "4i", 0, 0, 0.2008], ["Y", "4i", 0, 0, 0.4032], ["As", "2d", 0.5, 0, 0.5], ["Se", "4j", 0.5, 0, 0.1009], ["Se", "4j", 0.5, 0, 0.3007]], "relaxed_in": "r²SCAN", "starting_structure": "a calculated one from the Alexandria database"}, "ground_state": {"method": "r²SCAN", "program": "our DFT code", "energy_above_hull_meV_per_atom": 7, "magnetic_order": "none"}, "notes_on_the_results": {"notes": ["Part of Y 4d lies far down, among the s bands, which pull its lower mark down to −10.6 eV, and can pull its centre too, which comes out at −3.83 eV, so neither is given as a value.", "Within 1.5 eV of the Fermi level the density of states, per eV and atom and averaged over about 0.1 eV, is highest (0.94) at the upper end of that range. Within 1.5 eV of the Fermi level it is lowest (0.100) at the lower end of that range."]}, "run_times": {"this_property": ["Our DFT code, r²SCAN single point with density of states (10 atoms, 9×9×9 k-mesh, 16×16×16 k-mesh for the density of states): 68 s on 16 vCPUs (AMD EPYC)."]}}